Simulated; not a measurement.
{"formula": "Dy3Ru4Si12", "space_group": "Cmce", "property": "electric field gradients and quadrupole couplings", "method": {"name": "r²SCAN", "program": "our DFT code", "known_error": "In our tests on 74 crystals, 83 quadrupole couplings of various elements lay typically 10% from the measured ones, and within 25% four times in five, though small ones can be far off."}, "notes": ["The gradients are for atoms at rest. Vzz is the tensor's principal value of largest size. A coupling is the size of eQVzz/h, for the isotope's tabulated quadrupole moment Q (Stone, IAEA, INDC(NDS)-0833, 2021). A site's number counts its element's sites in the structure's order.", "In our tests on five metals of lanthanides with 4f in the core, each relaxed in both codes, our DFT code's and VASP's gradients at atoms other than the lanthanide and Pt differed by up to a quarter, and small ones and their asymmetries by more.", "Any hyperfine field from the 4f moments of Dy is left out.", "The remaining notes are on the crystal's structure and ground state.", "Dy is calculated as trivalent, with its 4f electrons held in the core, so their moment and levels are left out. Its PAW file is pslibrary's, regenerated with an added f projector that was set by agreement with VASP."], "caution": "Some of these results are doubtful; see the notes after them.", "values": {"sites": {"Dy1": {"Vzz_1e21_V_per_m2": null}, "Dy2": {"Vzz_1e21_V_per_m2": null}, "Ru1": {"Vzz_1e21_V_per_m2": -4.03, "asymmetry": 0.27, "Vzz_axis": "along a (towards a neighbouring Si)", "isotope": "101Ru", "quadrupole_coupling_size_MHz": 44.9, "highest_NQR_line_MHz": 13.3}, "Ru2": {"Vzz_1e21_V_per_m2": 4.18, "asymmetry": 0.82, "Vzz_axis": "at 90° to its shortest bond (to Si)", "isotope": "101Ru", "quadrupole_coupling_size_MHz": 46.5, "highest_NQR_line_MHz": 12.7}, "Si1": {"Vzz_1e21_V_per_m2": -2.57, "asymmetry": 0.76}, "Si2": {"Vzz_1e21_V_per_m2": -6.73, "asymmetry": 0.69}, "Si3": {"Vzz_1e21_V_per_m2": -4.06, "asymmetry": 0.55}, "Si4": {"Vzz_1e21_V_per_m2": -4.12, "asymmetry": 0.57}}}, "structure": {"cell": {"a": 18.441, "b": 8.098, "c": 8.102}, "sites": [["Dy", "4a", 0, 0, 0], ["Dy", "8e", 0.25, 0.2468, 0.25], ["Ru", "8d", 0.169, 0, 0], ["Ru", "8f", 0, 0.127, 0.6272], ["Si", "8d", 0.2945, 0, 0], ["Si", "8f", 0, 0.1662, 0.3341], ["Si", "16g", 0.1172, 0.0042, 0.7273], ["Si", "16g", 0.1172, 0.2273, 0.5055]], "relaxed_in": "r²SCAN", "starting_structure": "a calculated one from the Materials Project"}, "ground_state": {"method": "r²SCAN", "program": "our DFT code", "energy_above_hull_meV_per_atom": 3, "magnetic_order_without_4f_moments": "none"}, "notes_on_the_results": {"notes": ["In 10²¹ V/m², Vzz comes out as −5.15 (asymmetry 0.02) at Dy1 and +8.37 (asymmetry 0.09) at Dy2. That isn't given as a value, since the 4f electrons are frozen as a round shell, which leaves out their own gradient.", "By Löwdin's projections, Ru1's d orbitals hold 7.61 electrons, and dxy + dx²−y² − (dxz + dyz)/2 − dz² is −0.11, with z along the axis of Vzz; Ru2's d orbitals hold 7.60 electrons, and dxy + dx²−y² − (dxz + dyz)/2 − dz² is +0.08, with z along the axis of Vzz. These counts move charge from anions to cations, so they compare only between sites with like neighbours, and to about 0.03 electron. A positive imbalance makes Vzz more positive, but uneven p orbitals, which aren't counted, often outweigh it.", "At Si1, Si2, Si3 and Si4, a coarser mesh of k-points may change the gradient by up to a quarter, or by 0.04 × 10²¹ V/m² where it is small.", "Where the asymmetry is near 1, Vzz's sign and axis say little."]}, "run_times": {"this_property": ["Our DFT code, r²SCAN single point with electric field gradients, 2 runs (38 atoms): 17 s (90 k-points) and 28 s (200 k-points) on 16 vCPUs (AMD EPYC).", "Our DFT code, r²SCAN single point (38 atoms, 144 k-points): 42 s on 16 vCPUs (AMD EPYC).", "Together these used 23 vCPU-minutes."]}}